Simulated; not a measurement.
{"material": "monolayer ZrSe₂ on Sn(101)", "family": "contacts to monolayer semiconductors", "design": {"channel": "ZrSe2", "contact": "Sn", "face": "(101)"}, "system": "monolayer ZrSe₂ on Sn(101)", "channel": "ZrSe₂", "contact": "Sn", "contact_structure": "white tin", "contact_face": "(101)", "method": "One unstrained sheet on a slab of the contact, relaxed in r²SCAN+rVV10 by our DFT code, with 0.1 eV of Gaussian smearing, from a structure that the learned potential PET-MAD had chosen and relaxed. The free sheet's HSE06 band edges, with spin–orbit shifts from r²SCAN in VASP, are placed by the electrostatic potential at the sheet's innermost atoms. The values are the cells' weighted mean.", "check_against_measurements": {"summary": "Against published spectra of 18 monolayers on clean conductors (such as those of Bruix et al.), hole barriers were 0.20 eV off (root mean square, and 0.64 at worst), and the change from one channel to another 0.13 eV off, while three monolayer transistors' electron barriers (Xing et al. and Liu et al.) were 0.16 to 0.63 eV under the calculated ones. The change from one contact to another is much less sure: in those spectra it was 0.23 eV off, no better than predicting no change (0.20), and in devices, mostly of thicker flakes that were calculated as one sheet, it was 0.34 eV off against 0.42, a gain that rests on one laboratory's series, with only 5 of 14 large calculated changes measured at half their size or more. One more measured contact gave no result, as its relaxation didn't settle. A later comparison, with one spectrum each of MoSSe, WSSe, PtTe₂, phosphorene, arsenene and PbI₂ (such as that of Sakano et al.), was worse: their hole barriers were 0.38 eV off (0.73 for phosphorene), and a change of channel 0.41 eV, against 0.73 for predicting none. Beyond those, only the dichalcogenides of Mo and W, PtSe₂, InSe and GaSe were compared. The other properties, the metallic compounds and most of the other contacts weren't.", "properties": {"electron barrier": {"bar": "missed, with an error of 0.23 eV in a change of contact in spectra, against 0.20 for predicting no change, though it met the bar in devices and, over all the spectra, for a change of channel", "least_change_taken_as_resolved": "0.45 eV"}, "hole barrier": {"bar": "missed, with an error of 0.23 eV in a change of contact in spectra, against 0.20 for predicting no change, though it met the bar in devices and, over all the spectra, for a change of channel", "least_change_taken_as_resolved": "0.45 eV"}}, "failed": {"a barrier's change between two contacts, against spectra": "an error in a change of 0.23 eV, against a bar of 0.40 and 0.20 for predicting no change, though it beat that against devices"}}, "limits": "This is an ideal, clean and static contact to an undoped sheet, unlike a metal that is evaporated straight onto one. The free sheet's edges are moved rigidly, which leaves out the contact's screening of the gap and the mixing of their states. Barriers read from transistors can be far lower. Only pure Fe, Co and Ni have spin, and no charge density wave is looked for, though a contact's free top layer can relax into one. The sheet can shift one thin slab's work function by up to about 0.3 eV.", "caution": "Some of these results are doubtful; see the notes after them.", "definitions": "The electron barrier is the sheet's conduction edge less the Fermi level, and the hole barrier the Fermi level less its valence edge. The spacing is between the two facing planes of atoms. The work of separation parts the two without letting either relax.", "free_sheet": {"structure": "1T", "lattice_A": [3.792, 3.792], "ionisation_energy_eV": 6.015, "electron_affinity_eV": 4.972}, "values": {"electron_barrier_eV": 0.245, "hole_barrier_eV": 0.798, "work_function_of_slab_underside_eV": 4.161, "vacuum_level_change_on_adding_sheet_eV": 0.95, "rigid_work_of_separation_J_per_m2": 0.467, "spacing_between_outer_planes_A": 3.006}, "cells": [{"contact_thickness": "8 planes", "contact_strains": [0.0183, -0.0131], "area_A2": 137.0, "weight": 0.5, "values": {"electron_barrier_eV": 0.255, "hole_barrier_eV": 0.787, "work_function_of_slab_underside_eV": 4.209, "vacuum_level_change_on_adding_sheet_eV": 0.935, "rigid_work_of_separation_J_per_m2": 0.426, "spacing_between_outer_planes_A": 3.053}, "largest_force_eV_per_A": 0.039, "structure_from_learned_potential": {"cell_A": [[0.0, 6.568, 0.0], [-20.858, -3.284, 0.0], [0.0, 0.0, 28.783]], "symbols": ["Zr", "Se", "Se", "Zr", "Se", "Se", "Zr", "Se", "Se", "Zr", "Se", "Se", "Zr", "Se", "Se", "Zr", "Se", "Se", "Zr", "Se", "Se", "Zr", "Se", "Se", "Zr", "Se", "Se", "Zr", "Se", "Se", "Zr", "Se", "Se", "Sn", "Sn", "Sn", "Sn", "Sn", "Sn", "Sn", "Sn", "Sn", "Sn", "Sn", "Sn", "Sn", "Sn", "Sn", "Sn", "Sn", "Sn", "Sn", "Sn", "Sn", "Sn", "Sn", "Sn", "Sn", "Sn", "Sn", "Sn", "Sn", "Sn", "Sn", "Sn", "Sn", "Sn", "Sn", "Sn", "Sn", "Sn", "Sn", "Sn", "Sn", "Sn", "Sn", "Sn", "Sn", "Sn", "Sn", "Sn", "Sn", "Sn", "Sn", "Sn", "Sn", "Sn", "Sn", "Sn"], "positions_A": [[-27.813, 1.484, 20.222], [-27.804, 3.68, 21.773], [-25.929, 2.581, 18.613], [-24.013, 1.505, 20.201], [-24.018, 3.684, 21.757], [-22.102, 2.584, 18.614], [-25.927, 4.777, 20.211], [-25.899, 6.967, 21.76], [-24.012, 5.864, 18.613], [-20.224, 1.487, 20.219], [-20.223, 3.68, 21.775], [-18.322, 2.584, 18.623], [-22.108, 4.772, 20.216], [-22.128, 6.968, 21.763], [-20.223, 5.868, 18.621], [-16.441, 1.486, 20.223], [-16.424, 3.683, 21.771], [-14.54, 2.581, 18.622], [-18.327, 4.773, 20.22], [-18.328, 6.964, 21.778], [-16.439, 5.868, 18.622], [-12.627, 1.496, 20.218], [-12.647, 3.684, 21.77], [-10.738, 2.585, 18.626], [-14.542, 4.788, 20.213], [-14.529, 6.969, 21.767], [-12.623, 5.866, 18.621], [-8.848, 1.49, 20.221], [-8.843, 3.678, 21.783], [-6.955, 2.584, 18.622], [-10.739, 4.768, 20.23], [-10.743, 6.966, 21.777], [-8.85, 5.867, 18.625], [-2.984, 3.425, 15.651], [-0.017, 0.133, 15.585], [-8.941, 3.421, 15.557], [-5.935, 0.137, 15.609], [-14.883, 3.424, 15.647], [-11.941, 0.137, 15.627], [-17.865, 0.137, 15.569], [-8.939, -0.128, 15.36], [-5.949, 3.137, 15.272], [-14.895, -0.156, 15.229], [-11.923, 3.133, 15.254], [-0.005, 3.146, 15.313], [-17.869, 3.152, 15.334], [-2.98, -0.158, 15.222], [-2.978, 1.796, 12.908], [-20.857, 1.796, 12.908], [-8.938, 1.796, 12.908], [-5.958, 5.08, 12.908], [-14.897, 1.796, 12.908], [-11.918, -1.488, 12.908], [-17.877, -1.488, 12.908], [-8.938, 4.708, 12.593], [-5.958, 1.424, 12.593], [-14.898, -1.861, 12.593], [-11.918, 1.424, 12.593], [-20.857, -1.861, 12.593], [-17.877, 1.424, 12.593], [-2.979, 4.708, 12.593], [-2.977, 0.308, 10.026], [-20.855, 0.308, 10.026], [-8.937, 0.308, 10.026], [-5.957, 3.592, 10.026], [-14.896, 0.308, 10.026], [-11.916, 3.592, 10.026], [-17.876, 3.592, 10.026], [-8.937, 3.22, 9.683], [-5.957, -0.064, 9.683], [-14.896, 3.22, 9.683], [-11.917, -0.064, 9.683], [-20.856, 3.22, 9.683], [-17.876, -0.064, 9.683], [-2.978, 3.22, 9.683], [-2.976, 5.388, 7.371], [-20.854, -1.18, 7.371], [-8.936, -1.18, 7.371], [-5.956, 2.104, 7.371], [-14.895, -1.18, 7.371], [-11.915, 2.104, 7.371], [-17.875, 2.104, 7.371], [-8.936, 1.732, 7.0], [-5.956, 5.016, 7.0], [-14.895, 1.732, 7.0], [-11.916, -1.552, 7.0], [-20.854, 1.732, 7.0], [-17.875, -1.552, 7.0], [-2.976, 1.732, 7.0]]}, "structure_after_dft": {"cell_A": [[0.0, 6.568, 0.0], [-20.858, -3.284, 0.0], [0.0, 0.0, 28.783]], "symbols": ["Zr", "Se", "Se", "Zr", "Se", "Se", "Zr", "Se", "Se", "Zr", "Se", "Se", "Zr", "Se", "Se", "Zr", "Se", "Se", "Zr", "Se", "Se", "Zr", "Se", "Se", "Zr", "Se", "Se", "Zr", "Se", "Se", "Zr", "Se", "Se", "Sn", "Sn", "Sn", "Sn", "Sn", "Sn", "Sn", "Sn", "Sn", "Sn", "Sn", "Sn", "Sn", "Sn", "Sn", "Sn", "Sn", "Sn", "Sn", "Sn", "Sn", "Sn", "Sn", "Sn", "Sn", "Sn", "Sn", "Sn", "Sn", "Sn", "Sn", "Sn", "Sn", "Sn", "Sn", "Sn", "Sn", "Sn", "Sn", "Sn", "Sn", "Sn", "Sn", "Sn", "Sn", "Sn", "Sn", "Sn", "Sn", "Sn", "Sn", "Sn", "Sn", "Sn", "Sn", "Sn"], "positions_A": [[-27.813, 1.481, 20.261], [-27.798, 3.678, 21.819], [-25.934, 2.58, 18.645], [-24.012, 1.491, 20.232], [-24.018, 3.67, 21.791], [-22.096, 2.582, 18.654], [-25.921, 4.769, 20.244], [-25.898, 6.96, 21.797], [-24.008, 5.859, 18.636], [-20.218, 1.483, 20.267], [-20.228, 3.678, 21.825], [-18.328, 2.586, 18.671], [-22.108, 4.766, 20.25], [-22.132, 6.961, 21.803], [-20.218, 5.87, 18.67], [-16.439, 1.482, 20.254], [-16.417, 3.678, 21.807], [-14.546, 2.577, 18.638], [-18.328, 4.769, 20.268], [-18.322, 6.962, 21.828], [-16.449, 5.867, 18.659], [-12.628, 1.487, 20.242], [-12.648, 3.674, 21.796], [-10.729, 2.584, 18.665], [-14.538, 4.775, 20.235], [-14.528, 6.956, 21.793], [-12.616, 5.864, 18.642], [-8.845, 1.486, 20.27], [-8.846, 3.677, 21.83], [-6.958, 2.583, 18.667], [-10.734, 4.765, 20.259], [-10.752, 6.962, 21.815], [-8.845, 5.871, 18.671], [-2.981, 3.413, 15.646], [-0.012, 0.137, 15.579], [-8.934, 3.425, 15.558], [-5.928, 0.133, 15.606], [-14.878, 3.412, 15.641], [-11.936, 0.13, 15.621], [-17.858, 0.139, 15.568], [-8.932, -0.167, 15.346], [-5.951, 3.091, 15.272], [-14.892, -0.211, 15.24], [-11.911, 3.084, 15.26], [0.006, 3.103, 15.304], [-17.87, 3.11, 15.321], [-2.972, -0.213, 15.235], [-2.978, 1.796, 12.914], [-20.857, 1.796, 12.914], [-8.938, 1.796, 12.914], [-5.958, 5.08, 12.914], [-14.897, 1.796, 12.914], [-11.918, -1.488, 12.914], [-17.877, -1.488, 12.914], [-8.938, 4.708, 12.613], [-5.958, 1.424, 12.613], [-14.898, -1.861, 12.613], [-11.918, 1.424, 12.613], [-20.857, -1.861, 12.613], [-17.877, 1.424, 12.613], [-2.979, 4.708, 12.613], [-2.977, 0.308, 9.976], [-20.855, 0.308, 9.976], [-8.937, 0.308, 9.976], [-5.957, 3.592, 9.976], [-14.896, 0.308, 9.976], [-11.916, 3.592, 9.976], [-17.876, 3.592, 9.976], [-8.937, 3.22, 9.635], [-5.957, -0.064, 9.635], [-14.896, 3.22, 9.635], [-11.917, -0.064, 9.635], [-20.856, 3.22, 9.635], [-17.876, -0.064, 9.635], [-2.978, 3.22, 9.635], [-2.976, 5.388, 7.32], [-20.854, -1.18, 7.32], [-8.936, -1.18, 7.32], [-5.956, 2.104, 7.32], [-14.895, -1.18, 7.32], [-11.915, 2.104, 7.32], [-17.875, 2.104, 7.32], [-8.936, 1.732, 6.954], [-5.956, 5.016, 6.954], [-14.895, 1.732, 6.954], [-11.916, -1.552, 6.954], [-20.854, 1.732, 6.954], [-17.875, -1.552, 6.954], [-2.976, 1.732, 6.954]]}}, {"contact_thickness": "10 planes", "contact_strains": [0.0183, -0.0131], "area_A2": 137.0, "weight": 0.5, "values": {"electron_barrier_eV": 0.235, "hole_barrier_eV": 0.808, "work_function_of_slab_underside_eV": 4.114, "vacuum_level_change_on_adding_sheet_eV": 0.964, "rigid_work_of_separation_J_per_m2": 0.508, "spacing_between_outer_planes_A": 2.959}, "largest_force_eV_per_A": 0.016, "structure_from_learned_potential": {"cell_A": [[0.0, 6.568, 0.0], [-20.858, -3.284, 0.0], [0.0, 0.0, 31.573]], "symbols": ["Zr", "Se", "Se", "Zr", "Se", "Se", "Zr", "Se", "Se", "Zr", "Se", "Se", "Zr", "Se", "Se", "Zr", "Se", "Se", "Zr", "Se", "Se", "Zr", "Se", "Se", "Zr", "Se", "Se", "Zr", "Se", "Se", "Zr", "Se", "Se", "Sn", "Sn", "Sn", "Sn", "Sn", "Sn", "Sn", "Sn", "Sn", "Sn", "Sn", "Sn", "Sn", "Sn", "Sn", "Sn", "Sn", "Sn", "Sn", "Sn", "Sn", "Sn", "Sn", "Sn", "Sn", "Sn", "Sn", "Sn", "Sn", "Sn", "Sn", "Sn", "Sn", "Sn", "Sn", "Sn", "Sn", "Sn", "Sn", "Sn", "Sn", "Sn", "Sn", "Sn", "Sn", "Sn", "Sn", "Sn", "Sn", "Sn", "Sn", "Sn", "Sn", "Sn", "Sn", "Sn", "Sn", "Sn", "Sn", "Sn", "Sn", "Sn", "Sn", "Sn", "Sn", "Sn", "Sn", "Sn", "Sn", "Sn"], "positions_A": [[-32.519, 2.451, 22.991], [-32.515, 4.633, 24.573], [-30.616, 3.553, 21.394], [-28.763, 2.451, 23.015], [-28.719, 4.653, 24.551], [-26.833, 3.543, 21.429], [-30.639, 5.726, 23.008], [-30.635, 7.924, 24.565], [-28.749, 6.84, 21.407], [-24.903, 2.452, 23.013], [-24.942, 4.653, 24.55], [-23.046, 3.553, 21.391], [-26.832, 5.758, 22.994], [-26.83, 7.935, 24.547], [-24.915, 6.842, 21.405], [-21.148, 2.451, 22.991], [-21.149, 4.633, 24.572], [-19.252, 3.561, 21.397], [-23.028, 5.727, 23.006], [-23.027, 7.924, 24.564], [-21.133, 6.827, 21.394], [-17.379, 2.466, 23.007], [-17.34, 4.652, 24.552], [-15.443, 3.548, 21.426], [-19.271, 5.724, 23.021], [-19.252, 7.932, 24.559], [-17.364, 6.831, 21.427], [-13.538, 2.44, 23.02], [-13.552, 4.648, 24.559], [-11.67, 3.543, 21.394], [-15.428, 5.751, 23.007], [-15.464, 7.936, 24.553], [-13.553, 6.845, 21.396], [-3.038, 3.429, 18.468], [0.027, 0.16, 18.395], [-8.879, 3.43, 18.465], [-5.958, 0.126, 18.5], [-14.928, 3.414, 18.499], [-11.943, 0.16, 18.395], [-17.848, 0.129, 18.494], [-8.932, -0.182, 18.077], [-5.958, 3.052, 17.955], [-14.908, -0.219, 17.993], [-11.911, 3.14, 18.192], [-0.004, 3.139, 18.188], [-17.865, 3.065, 17.991], [-2.983, -0.182, 18.08], [-2.978, 1.796, 15.739], [-20.857, 1.796, 15.739], [-8.938, 1.796, 15.739], [-5.958, 5.08, 15.739], [-14.897, 1.796, 15.739], [-11.918, -1.488, 15.739], [-17.877, -1.488, 15.739], [-8.938, 4.708, 15.332], [-5.958, 1.424, 15.332], [-14.898, -1.861, 15.332], [-11.918, 1.424, 15.332], [-20.857, -1.861, 15.332], [-17.877, 1.424, 15.332], [-2.979, 4.708, 15.332], [-2.977, 0.308, 13.02], [-20.855, 0.308, 13.02], [-8.937, 0.308, 13.02], [-5.957, 3.592, 13.02], [-14.896, 0.308, 13.02], [-11.916, 3.592, 13.02], [-17.876, 3.592, 13.02], [-8.937, 3.22, 12.461], [-5.957, -0.064, 12.461], [-14.896, 3.22, 12.461], [-11.917, -0.064, 12.461], [-20.856, 3.22, 12.461], [-17.876, -0.064, 12.461], [-2.978, 3.22, 12.461], [-2.976, 5.388, 10.122], [-20.854, -1.18, 10.122], [-8.936, -1.18, 10.122], [-5.956, 2.104, 10.122], [-14.895, -1.18, 10.122], [-11.915, 2.104, 10.122], [-17.875, 2.104, 10.122], [-8.936, 1.732, 9.67], [-5.956, 5.016, 9.67], [-14.895, 1.732, 9.67], [-11.916, -1.552, 9.67], [-20.854, 1.732, 9.67], [-17.875, -1.552, 9.67], [-2.976, 1.732, 9.67], [-2.975, 3.9, 7.445], [-20.853, -2.668, 7.445], [-8.934, 3.9, 7.445], [-5.955, 0.616, 7.445], [-14.894, 3.9, 7.445], [-11.914, 0.616, 7.445], [-17.873, 0.616, 7.445], [-8.935, 0.244, 7.0], [-5.955, 3.528, 7.0], [-14.894, 0.244, 7.0], [-11.914, 3.528, 7.0], [-20.853, 0.244, 7.0], [-17.874, 3.528, 7.0], [-2.975, 0.244, 7.0]]}, "structure_after_dft": {"cell_A": [[0.0, 6.568, 0.0], [-20.858, -3.284, 0.0], [0.0, 0.0, 31.573]], "symbols": ["Zr", "Se", "Se", "Zr", "Se", "Se", "Zr", "Se", "Se", "Zr", "Se", "Se", "Zr", "Se", "Se", "Zr", "Se", "Se", "Zr", "Se", "Se", "Zr", "Se", "Se", "Zr", "Se", "Se", "Zr", "Se", "Se", "Zr", "Se", "Se", "Sn", "Sn", "Sn", "Sn", "Sn", "Sn", "Sn", "Sn", "Sn", "Sn", "Sn", "Sn", "Sn", "Sn", "Sn", "Sn", "Sn", "Sn", "Sn", "Sn", "Sn", "Sn", "Sn", "Sn", "Sn", "Sn", "Sn", "Sn", "Sn", "Sn", "Sn", "Sn", "Sn", "Sn", "Sn", "Sn", "Sn", "Sn", "Sn", "Sn", "Sn", "Sn", "Sn", "Sn", "Sn", "Sn", "Sn", "Sn", "Sn", "Sn", "Sn", "Sn", "Sn", "Sn", "Sn", "Sn", "Sn", "Sn", "Sn", "Sn", "Sn", "Sn", "Sn", "Sn", "Sn", "Sn", "Sn", "Sn", "Sn", "Sn"], "positions_A": [[-32.517, 2.451, 22.927], [-32.513, 4.633, 24.505], [-30.611, 3.552, 21.333], [-28.75, 2.453, 22.958], [-28.721, 4.649, 24.492], [-26.83, 3.54, 21.356], [-30.631, 5.729, 22.941], [-30.632, 7.923, 24.5], [-28.742, 6.84, 21.338], [-24.912, 2.452, 22.958], [-24.94, 4.649, 24.492], [-23.051, 3.552, 21.333], [-26.83, 5.753, 22.936], [-26.831, 7.923, 24.492], [-24.919, 6.841, 21.338], [-21.144, 2.451, 22.926], [-21.147, 4.633, 24.504], [-19.243, 3.559, 21.338], [-23.031, 5.729, 22.941], [-23.028, 7.923, 24.5], [-21.133, 6.83, 21.332], [-17.368, 2.464, 22.952], [-17.344, 4.644, 24.497], [-15.442, 3.547, 21.354], [-19.262, 5.729, 22.957], [-19.252, 7.931, 24.498], [-17.36, 6.831, 21.354], [-13.542, 2.444, 22.958], [-13.552, 4.647, 24.499], [-11.67, 3.545, 21.332], [-15.436, 5.748, 22.953], [-15.46, 7.928, 24.498], [-13.561, 6.843, 21.339], [-3.019, 3.463, 18.374], [0.024, 0.208, 18.311], [-8.89, 3.46, 18.378], [-5.955, 0.152, 18.44], [-14.925, 3.443, 18.43], [-11.93, 0.209, 18.309], [-17.842, 0.158, 18.43], [-8.941, -0.167, 18.054], [-5.954, 3.072, 17.961], [-14.888, -0.197, 17.993], [-11.908, 3.169, 18.149], [-0.001, 3.166, 18.145], [-17.876, 3.085, 17.99], [-2.965, -0.162, 18.061], [-2.978, 1.796, 15.742], [-20.857, 1.796, 15.742], [-8.938, 1.796, 15.742], [-5.958, 5.08, 15.742], [-14.897, 1.796, 15.742], [-11.918, -1.488, 15.742], [-17.877, -1.488, 15.742], [-8.938, 4.708, 15.322], [-5.958, 1.424, 15.322], [-14.898, -1.861, 15.322], [-11.918, 1.424, 15.322], [-20.857, -1.861, 15.322], [-17.877, 1.424, 15.322], [-2.979, 4.708, 15.322], [-2.977, 0.308, 13.01], [-20.855, 0.308, 13.01], [-8.937, 0.308, 13.01], [-5.957, 3.592, 13.01], [-14.896, 0.308, 13.01], [-11.916, 3.592, 13.01], [-17.876, 3.592, 13.01], [-8.937, 3.22, 12.533], [-5.957, -0.064, 12.533], [-14.896, 3.22, 12.533], [-11.917, -0.064, 12.533], [-20.856, 3.22, 12.533], [-17.876, -0.064, 12.533], [-2.978, 3.22, 12.533], [-2.976, 5.388, 10.189], [-20.854, -1.18, 10.189], [-8.936, -1.18, 10.189], [-5.956, 2.104, 10.189], [-14.895, -1.18, 10.189], [-11.915, 2.104, 10.189], [-17.875, 2.104, 10.189], [-8.936, 1.732, 9.735], [-5.956, 5.016, 9.735], [-14.895, 1.732, 9.735], [-11.916, -1.552, 9.735], [-20.854, 1.732, 9.735], [-17.875, -1.552, 9.735], [-2.976, 1.732, 9.735], [-2.975, 3.9, 7.522], [-20.853, -2.668, 7.522], [-8.934, 3.9, 7.522], [-5.955, 0.616, 7.522], [-14.894, 3.9, 7.522], [-11.914, 0.616, 7.522], [-17.873, 0.616, 7.522], [-8.935, 0.244, 7.125], [-5.955, 3.528, 7.125], [-14.894, 0.244, 7.125], [-11.914, 3.528, 7.125], [-20.853, 0.244, 7.125], [-17.874, 3.528, 7.125], [-2.975, 0.244, 7.125]]}}], "notes_on_the_results": {"known_limit": "For monolayer ZrSe₂ on Sn(101), the barriers depend on where in the sheet its HSE06 edges are lined up. If r²SCAN+rVV10's potential is read at the face that is away from the contact, in place of the innermost atoms, the electron barrier is about 0.12 eV lower, and the hole barrier as much higher, which is 11% of the sheet's gap. Which reading is the better is untested here, so that is an uncertainty, and not a correction. Both come from the same runs of our DFT code, and differ because the contact doesn't shift the potential evenly through the sheet.", "notes": ["in the slab's own method the sheet's conduction edge lies at +0.07 eV from the Fermi level, so with 0.1 eV of smearing electrons enter that band and hold the Fermi level there; the electron barrier uses HSE06's edge with its spin–orbit shift, which lies at +0.18 eV from that one"]}, "run_times": ["starting structure from the learned potential PET-MAD, 2 runs (89 to 103 atoms): 47 to 50 s each on 16 vCPUs (AMD EPYC).", "r²SCAN+rVV10 relaxation in our DFT code (89 atoms): 749 s on 16 vCPUs (AMD EPYC).", "r²SCAN+rVV10 single point in our DFT code, 2 runs (89 to 103 atoms): 162 to 195 s each on 60 vCPUs (AMD EPYC).", "r²SCAN+rVV10 single points on the whole and its two parts in our DFT code (89 atoms): 323 s on 16 vCPUs (AMD EPYC).", "r²SCAN+rVV10 relaxation in our DFT code (103 atoms): 476 s on 60 vCPUs (AMD EPYC).", "r²SCAN+rVV10 single points on the whole and its two parts in our DFT code (103 atoms): 343 s on 60 vCPUs (AMD EPYC)."]}